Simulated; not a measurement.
{"formula": "CsLaNiBr6", "space_group": "P312", "property": "effective masses", "method": {"name": "r²SCAN+U+rVV10 without spin–orbit coupling or phonons, as the bare bands' conductivity masses, averaged over each edge's carriers at 300 K", "program": "The DFT code and BoltzTraP2 26.3.1"}, "notes": ["A carrier's mass is the harmonic mean over directions.", "The distance to the next band is the least at one k-point, among the states within 0.1 eV of the edge.", "A density-of-states mass is that of one band with both spins which would hold as many carriers.", "The moments are held in their order, which a real crystal may have lost at 300 K. Another order, even of nearly the same energy, can halve or double a heavy mass.", "These masses can depend strongly on the U, and with the same U two codes differed by a quarter in one of our tests. Real carriers in such a crystal may hop as small polarons, which are left out.", "Coordinates of k are in the reciprocal axes of the conventional cell.", "The remaining notes are on the crystal's structure and ground state.", "In our tests on five chlorides and bromides, the gap in r²SCAN with a U was up to 1.5 eV too narrow.", "r²SCAN+U+rVV10 can choose the wrong magnetic order, or give one to a crystal that really has none."], "caution": "Some of these results are doubtful; see the notes after them.", "structure": {"cell": {"a": 7.137, "c": 7.968}, "sites": [["Cs", "1a", 0, 0, 0], ["La", "1d", "1/3", "2/3", 0.5], ["Ni", "1f", "2/3", "1/3", 0.5], ["Br", "6l", 0.3814, 0.0376, 0.6945]], "relaxed_in": "r²SCAN+U+rVV10 (U = 2.4 eV on Ni)", "starting_structure": "a calculated one from the Alexandria database"}, "values": {"electron_mass_mₑ": 31, "electron_masses_by_direction_mₑ": {"in the ab plane": 34, "along c": 27}, "electron_density_of_states_mass_mₑ": 13, "effective_density_of_conduction_states_at_300_K_per_cm3": 1.2e+21, "conduction_bottom_at": "near k = (0.67, −0.33, 0.21)", "distance_to_the_next_conduction_band_of_its_spin_eV": 0.0, "distance_to_the_conduction_bottom_of_the_other_spin_eV": 1.3, "hole_mass_mₑ": 7.4, "hole_masses_by_direction_mₑ": {"in the ab plane": 6.3, "along c": 12}, "hole_density_of_states_mass_mₑ": 7.8, "effective_density_of_valence_states_at_300_K_per_cm3": 5.5e+20, "valence_top_at": "near k = (0, 0, 0.15)", "distance_to_the_next_valence_band_of_its_spin_eV": 0.0, "distance_to_the_valence_top_of_the_other_spin_eV": 0.14}, "ground_state": {"method": "r²SCAN+U+rVV10", "program": "dft", "energy_above_hull_meV_per_atom": 111, "magnetic_order": "ferromagnetic", "kind_of_order_is_decided_in_this_method": false}, "notes_on_the_results": {"notes": ["The remaining notes are on the crystal's structure and ground state.", "The magnetic order is undecided, since the lowest states are too close to rank with confidence. The spins lie 7.1 Å or more apart and hardly couple, so they would be paramagnetic at all but the lowest temperatures."], "on_the_method": {"known_error": "We have no test on magnets or on bands as narrow as its electrons' and holes', whose masses depend strongly on the functional and the U, and whose real carriers often hop as small polarons."}}, "run_times": {"this_property": ["r²SCAN+U+rVV10 single point with band energies, 6 runs (9 atoms, 150 k-points, spin-polarised): from 10 s (bands at 2 k-points) to 83 s (bands at 320 k-points) on 16 vCPUs (Intel Xeon), summing to 4.5 min.", "BoltzTraP2, band interpolation and Boltzmann transport (9 atoms, 14 bands, 193 irreducible k-points): 10 s on 4 vCPUs (Intel Xeon).", "Together these used 72 vCPU-minutes."]}}